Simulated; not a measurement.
{"formula": "CdAl4Sb4S", "space_group": "R3m", "property": "point defect", "of": {"defect": "Al vacancy", "site": ["Al", "3a", 0, 0, 0.7948]}, "method": {"name": "r²SCAN+rVV10 supercell at one k-point, searched from several starting structures in PBEsol, corrected for its size, and set against HSE06's band edges", "program": "VASP 6.6.1, with our DFT code for the band edges and the permittivity, and pydefect 0.10.1 for the correction"}, "notes": ["Charges from +1 to −3 were calculated, in a supercell of 70 atoms whose images lie 11.4 Å apart. There, at one mean-value k-point, away from Γ, VASP relaxed 27 defect structures with PBEsol, and then, with r²SCAN+rVV10, the best at each charge that the defect held. A relaxation stops, often at its first step in the second functional, once it is predicted to gain under 4 meV more in the first or 8 meV in the second, and that gain is counted. One that runs out of steps may have up to 50 meV left. The size correction (after Kumagai and Oba) uses a static permittivity of 11.3. Of three sites it is on the one that is lowest at a charge of −3, by 0.22 and 0.32 eV in PBEsol. Its other charges were started only there, and on another site its levels may differ. Of the four sites that Al has, only three were calculated.", "The remaining notes are on the crystal's structure and ground state.", "Without spin–orbit coupling, a narrow gap in r²SCAN+rVV10 of a compound of Sb, Te, Hg or Tl can be too wide as well as too narrow.", "With spin–orbit coupling a gap in r²SCAN+rVV10 is usually too narrow, so it needn't be nearer the real one than the gap without."], "caution": "Some of these results are doubtful; see the notes after them.", "values": {"host_band_gap_eV": 1.34, "stable_charges": null, "transition_levels": [{"charges": "0/-1", "above_valence_band_eV": null, "below_conduction_band_eV": null}, {"charges": "-1/-2", "above_valence_band_eV": 0.6, "below_conduction_band_eV": 0.74}, {"charges": "-2/-3", "above_valence_band_eV": 1.22, "below_conduction_band_eV": 0.13}], "formation_energy_with_fermi_level_at_valence_band_top_eV": {"0": null, "-1": 3.1, "-2": 3.7, "-3": 4.92}, "formation_energy_with_fermi_level_in_mid_gap_eV": 2.35, "growth_for_these_energies": {"favours_the_defect": "most", "chemical_potentials_from_elements_at_0_K_eV": {"Al": -0.31}, "in_equilibrium_with": ["the phases into which the crystal would decompose, in its place", "elemental Cd", "solid AlSb from the Materials Project", "solid CdSb from the Materials Project"]}, "unpaired_electrons": {"-1": 2, "-2": 1, "-3": 0}, "capture_of_a_carrier": {"charge_before": -1, "captures": "electron", "zero_phonon_line_eV": 0.74, "relaxation_energy_eV": 0.23, "mean_phonon_energy_meV": 24, "huang_rhys_factor": 9.6, "classical_barrier_to_nonradiative_capture_eV": 0.28, "emission_peak_if_radiative_eV": 0.51, "emission_width_at_300_K_eV": 0.27}}, "structure": {"cell": {"a": 4.325, "c": 52.529}, "sites": [["Cd", "3a", 0, 0, 0], ["Al", "3a", 0, 0, 0.1961], ["Al", "3a", 0, 0, 0.3936], ["Al", "3a", 0, 0, 0.5973], ["Al", "3a", 0, 0, 0.7948], ["Sb", "3a", 0, 0, 0.1452], ["Sb", "3a", 0, 0, 0.5465], ["Sb", "3a", 0, 0, 0.744], ["Sb", "3a", 0, 0, 0.9475], ["S", "3a", 0, 0, 0.3504]], "relaxed_in": "r²SCAN+rVV10", "starting_structure": "a calculated one, made by putting other elements into a structure from the Materials Project or the Crystallography Open Database and relaxing it with the learned potential PET-OMat"}, "ground_state": {"method": "r²SCAN+rVV10", "program": "our DFT code", "energy_above_hull_meV_per_atom": 16, "magnetic_order": "none"}, "notes_on_the_results": {"notes": ["Aligned by the mean electrostatic potential, HSE06's valence-band top lies 0.20 eV below r²SCAN+rVV10's, and its conduction-band bottom 0.18 eV above r²SCAN+rVV10's, whose gap is 0.97 eV with the supercell's settings. These values leave out spin–orbit coupling, which narrows the ground state's gap by 0.20 eV. Unless it is said below, a deep level stays put while those edges move, so its depth changes by that edge's shift.", "The level (0/−1) isn't given: a further hole may well be held like the one before it, but this method can't show how deeply. Whatever that state's energy, the charges +1 and −1 cross 0.05 eV above the valence-band top and 1.29 eV below the conduction-band bottom, so the acceptor level is at least that deep.", "At a charge of −3, its 4 nearest Sb (at first 2.66 Å away) move about 0.3 Å inwards. At a charge of −2, with one unpaired electron and 55% of the atoms' spin on two Sb, its 4 nearest Sb (at first 2.66 Å away) move about 0.25 Å inwards. At a charge of −1, with two unpaired electrons and 61% of the atoms' spin on three Sb, its 4 nearest Sb (at first 2.66 Å away) move about 0.2 Å inwards. At a charge of +1, one Sb atom nearby moves 2.4 Å, into the empty site, and then has 3 Sb at 2.85 to 2.88 Å.", "These energies put the crystal 16 meV per atom above its competing phases of other formulas, which is within the functional's error, so it is taken as level with them, which narrows the chemical potentials' range or fixes them.", "At a charge of −1 the defect can capture an electron from the conduction-band bottom, which frees 0.74 eV. The atoms then move, by 3.3 amu^½ Å in mass-weighted distance, and give 0.23 eV to phonons, so the emission peaks at 0.51 eV. Of that relaxation, 0.04 eV is the correction for the cell's size, mostly for the ions' polarisation beyond it. The motion and its forces are only those within the cell. By the forces that set off that motion, the phonons' mean energy is 24 meV, and so the Huang–Rhys factor is 9.6. That makes the band 0.18 eV wide at half its height in the cold, and 0.27 eV at 300 K. The two states' parabolas cross 0.28 eV up, which is the classical barrier to capture without light. Any error in HSE06's gap passes into these energies. Stiff modes rule the phonons' mean energy, so the Huang–Rhys factor is a lower bound. In our tests in GaN, this method's emission peaks were 0.15 to 0.9 eV too low.", "At a charge of −1 or above, the vacancy's holes can bond the anions around it in many ways. So further starting structures brought those anions together, or moved one towards the empty site. The most promising new structures, if any, were also relaxed in r²SCAN+rVV10, and count where it finds them clearly lower. A still lower one isn't ruled out. That near the conduction-band bottom, and at so high a charge, (−2/−3) may not lie in the gap at all, given the error of the correction for the cell's size.", "These further numbers aren't settled. By r²SCAN+rVV10's own states, at +1, 0, −1, −2 and −3, (0/−1) lies 0.04 eV inside the valence band. A carrier in a wide orbital is counted from its band edge there, and moves with it from r²SCAN to HSE06. The energy of so spread a hole depends on the cell. At its one k-point, the perfect crystal's highest filled level lies 0.23 eV below the valence-band top.", "Whether a charge more positive than 0 is stable isn't known, since that turns on an energy that this method can't give.", "These numbers aren't settled, and are only for information. The charges that came out stable are +1, −1, −2 and −3. With the Fermi level at the valence-band top, the formation energy came out at 2.99 eV at a charge of +1 and 3.05 eV or less at 0. A bound isn't a run's energy, but that of the next charge with a weakly bound carrier added. Counted from the valence-band top, the runs put the level (+1/−1) at 0.05 eV.", "The level (−2/−3) lies inside r²SCAN's own conduction band, and would leave the gap if it moved with that edge to HSE06's. Each charge's spin was chosen at a k-point that splits degenerate levels, and in PBEsol unless another came close there, so a higher one may be the true one. At a charge of +1 it has in effect become Sb on Al's site beside a vacancy of Sb. No barrier to that change was calculated, so a plain vacancy may persist, with other levels. Only the nearest neighbours are listed, so longer bonds may be left out."], "on_the_method": {"known_error": "This sort of defect wasn't checked systematically, but donors' levels deeper than 0.1 eV were 0.4 eV from measured ones on average, and anion vacancies' 0.6 eV; formation energies were 0.5 eV off for Schottky and Frenkel pairs, nearly all in halides, and a like calculation of neutral oxygen vacancies was 0.8 eV off."}}, "run_times": {"this_property": ["Our DFT code, r²SCAN single point, 2 runs (10 atoms): 10 s (49 k-points) and 15 s (169 k-points) on 4 vCPUs (AMD EPYC).", "Our DFT code, r²SCAN single point with band energies, 2 runs (10 atoms, 49 k-points): 8 s (bands at 3 k-points) and 13 s (bands at 28 k-points) on 4 vCPUs (AMD EPYC).", "Our DFT code, HSE06 single point (10 atoms, 64 k-points): 55 s on 16 vCPUs (Intel Xeon).", "Our DFT code, r²SCAN single point with band energies (10 atoms, 100 k-points, bands at 4 k-points): 16 s on 4 vCPUs (Intel Xeon Platinum 8124M).", "Our DFT code, r²SCAN DFPT Γ-point phonons, permittivity and Born charges with their ground state (10 atoms, 100 k-points, 200-point k-mesh for the density and further k-points of its own for the field's response): 5.7 min on 4 vCPUs (Intel Xeon 6975P-C).", "pydefect, finite-size charge corrections, 36 runs: 1 to 4 s each on 4 vCPUs, summing to 81 s.", "Its runs, timed or not, include those on the perfect crystal, and any on an element, but not those behind its hull of competing phases."]}}